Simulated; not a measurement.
{"formula": "CuNi2O4", "space_group": "Fd-3m", "property": "magnetic ground state among collinear orders", "method": {"name": "r²SCAN+U (U = 2.4 eV on Ni)", "program": "dft", "known_error": "On oxides and halides with a U in our tests, it told rightly whether a magnet has a net moment or is an antiferromagnet in 158 of 184, missed measured ordered moments by 0.3 μB on average, and gave an order to 10 of 11 that really have none. Its competing phases and elements may have used one too. Put on one zero, their energies agreed within 0.13 meV per atom in nine of ten, but about one magnetic run in fifty ended in another state."}, "notes": ["The moments are spins alone, and a site's is that within a sphere whose radius is about 0.4 of its atom's shortest bond.", "The polarisation is averaged over about 0.1 eV.", "r²SCAN binds monovalent Cu in oxides too weakly against divalent Cu and the metal, by about 0.1 eV for each Cu atom in our test against measurement. So it makes Cu₂O unstable against CuO and Cu, though the real one is stable."], "caution": "Some of these results are doubtful; see the notes after them.", "values": {"magnetic_order": "ferrimagnetic", "kind_of_order_is_decided_in_this_method": true, "net_moment_μB_per_formula_unit": 1.0, "magnetisation_T": 0.17, "site_moments_μB": {"Cu": -0.7, "Ni": 1.2, "O": -0.19}, "spin_polarisation_at_fermi_level_percent": 100, "whole_band_gap_of_the_insulating_spin_eV": 3.19, "list_of_orders": [{"order": "the ground state's order (spins opposed in none of the Ni–Ni pairs at 2.89 Å, all of the Cu–Ni pairs at 3.38 Å and none of the Cu–Cu pairs at 3.53 Å)", "energy_meV_per_magnetic_atom": 0}, {"order": "spins opposed in half of the Ni–Ni pairs at 2.89 Å, 3/4 of the Cu–Ni pairs at 3.38 Å and none of the Cu–Cu pairs at 3.53 Å (0.5 μB on Cu)", "energy_meV_per_magnetic_atom": 36}, {"order": "spins opposed in 2/3 of the Ni–Ni pairs at 2.89 Å, half of the Cu–Ni pairs at 3.38 Å and all of the Cu–Cu pairs at 3.53 Å (0.4 μB on Cu)", "energy_meV_per_magnetic_atom": 57}]}, "structure": {"origin_choice": 2, "cell": {"a": 8.162}, "sites": [["Cu", "8a", 0.125, 0.125, 0.125], ["Ni", "16d", 0.5, 0.5, 0.5], ["O", "32e", 0.2602, 0.2602, 0.2602]], "relaxed_in": "r²SCAN+U (U = 2.4 eV on Ni)", "starting_structure": "a calculated one from the Materials Project"}, "ground_state": {"method": "r²SCAN+U", "program": "dft", "energy_above_hull_meV_per_atom": 28}, "notes_on_the_results": {"notes": ["By their coarse meshes of k-points, the list's energies can be several meV off.", "Spins are parallel out to 2.89 Å, and opposed in all of the Cu–Ni pairs at 3.38 Å and in none of the Cu–Cu pairs at 3.53 Å.", "This is the lowest state found from 11 collinear starts. The list's distances and energies, per Cu or Ni atom, are from rougher runs with fewer k-points, on the structure relaxed from parallel spins. Some spins of a parallel start turned over by themselves, so there is no relaxed parallel state to compare with. The list leaves out further states, from +58 up.", "The electrons with a U may settle in several states, and this is the lowest that a search found in this cell.", "It is a half-metal, with its gap in the minority spin.", "The crystal comes out as a metal with its U, which suits insulators: a U favours moments, and an order of charges or orbitals that would open a gap can be missed."]}}